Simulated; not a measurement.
{"formula": "Cd2Zn2TeSe3", "space_group": "C2", "property": "Seebeck coefficient against doping and temperature", "of": {"carriers": "electrons"}, "method": {"name": "Boltzmann equation at a constant relaxation time, on r²SCAN's bands with spin–orbit coupling and without rVV10", "program": "The DFT code and BoltzTraP2 26.3.1"}, "notes": ["BoltzTraP2 interpolated the bands from 268 k-points that symmetry leaves distinct, and misses further points near the edges by about 1 meV.", "Each mass is that of one parabolic band with as many electrons and the same conductivity or Seebeck coefficient.", "The values without an axis are for grains of all orientations side by side. In so low a symmetry the axes are the conductivity's principal ones, which are found anew at each doping and temperature.", "While one sign of carrier conducts, the coefficient depends on how the relaxation time changes with energy, and not on its length. The second set of values has scattering in proportion to the density of states, which in doped crystals missed measurements by more, nearly always falling short, and sometimes had the wrong sign.", "The highest power factor is sought among the dopings of 10¹⁷ to 10²¹ per cm³ that give the coefficient the carriers' own sign, and leave the Fermi level within 0.5 eV of the gap.", "Doping only moves the Fermi level in the static crystal's bands, which is crude at 10²¹ per cm³. Phonon drag and polarons are left out, and whether the crystal can be so doped or so heated isn't calculated.", "The remaining notes are on the crystal's structure and ground state.", "The gap in r²SCAN+rVV10 is typically 20 to 30% too narrow, by our tests.", "With spin–orbit coupling a gap in r²SCAN+rVV10 is usually too narrow, so it needn't be nearer the real one than the gap without."], "caution": "Some of these results are doubtful; see the notes after them.", "values": {"net_doping_per_cm3": [1e+18, 1e+19, 1e+20, 1e+21], "seebeck_coefficient_microvolt_per_K": {"300 K": [-214, -72, null, null], "600 K": [-304, -132, null, null], "900 K": [-362, -179, -63, null]}, "seebeck_coefficient_with_scattering_by_density_of_states_microvolt_per_K": {"300 K": [-164, -38, null, null], "600 K": [-246, -81, null, null], "900 K": [-298, -118, -14, null]}, "seebeck_coefficient_by_axis_microvolt_per_K": {"best conducting": {"300 K": [-214, -72, null, null], "600 K": [-304, -132, null, null], "900 K": [-361, -178, -62, null]}, "second": {"300 K": [-214, -72, null, null], "600 K": [-304, -133, null, null], "900 K": [-362, -180, -63, null]}, "third": {"300 K": [-214, -72, null, null], "600 K": [-305, -132, null, null], "900 K": [-362, -180, -63, null]}}, "conductivity_over_relaxation_time_1e18_per_ohm_m_s": {"300 K": [0.24, 2.1, null, null], "600 K": [0.22, 2.0, null, null], "900 K": [0.2, 1.9, 13, null]}, "conductivity_over_relaxation_time_by_axis_1e18_per_ohm_m_s": {"best conducting": {"300 K": [0.25, 2.2, null, null], "600 K": [0.22, 2.0, null, null], "900 K": [0.2, 1.9, 13, null]}, "second": {"300 K": [0.24, 2.1, null, null], "600 K": [0.22, 2.0, null, null], "900 K": [0.2, 1.9, 13, null]}, "third": {"300 K": [0.24, 2.1, null, null], "600 K": [0.22, 2.0, null, null], "900 K": [0.2, 1.9, 13, null]}}, "undoped_seebeck_coefficient_microvolt_per_K": {"600 K": -720, "900 K": -476}, "undoped_seebeck_coefficient_with_scattering_by_density_of_states_microvolt_per_K": {"600 K": -985, "900 K": -654}, "undoped_seebeck_coefficient_by_axis_microvolt_per_K": {"best conducting": {"600 K": -657, "900 K": -447}, "second": {"600 K": -725, "900 K": -476}, "third": {"600 K": -785, "900 K": -506}}, "undoped_conductivity_over_relaxation_time_1e18_per_ohm_m_s": {"600 K": 3.7e-05, "900 K": 0.0032}, "undoped_conductivity_over_relaxation_time_by_axis_1e18_per_ohm_m_s": {"best conducting": {"600 K": 3.9e-05, "900 K": 0.0034}, "second": {"600 K": 3.7e-05, "900 K": 0.0032}, "third": {"600 K": 3.6e-05, "900 K": 0.0031}}, "undoped_carriers_of_each_sign_per_cm3": {"600 K": 140000000000000.0, "900 K": 1.4e+16}, "fermi_level_above_the_conduction_band_bottom_eV": {"300 K": [0.01, 0.14, null, null], "600 K": [-0.05, 0.12, null, null], "900 K": [-0.13, 0.09, 0.49, null]}, "conductivity_mass_in_electron_masses": {"300 K": [0.12, 0.13, null, null], "600 K": [0.13, 0.14, null, null], "900 K": [0.14, 0.15, 0.22, null]}, "seebeck_mass_in_electron_masses": {"300 K": [0.11, 0.12, null, null], "600 K": [0.11, 0.12, null, null], "900 K": [0.12, 0.12, 0.15, null]}, "highest_power_factor_over_relaxation_time_1e10_W_per_m_K2_s": {"300 K": 1.3, "600 K": 3.5, "900 K": 6.3}, "doping_at_that_power_factor_per_cm3": {"300 K": 3e+18, "600 K": 9e+18, "900 K": 2e+19}, "seebeck_coefficient_at_that_power_factor_microvolt_per_K": {"300 K": -132, "600 K": -137, "900 K": -134}, "gap_of_these_bands_eV": 1.17}, "structure": {"cell": {"a": 13.194, "b": 6.001, "c": 6.009, "beta": 116.52}, "sites": [["Cd", "4c", 0.1294, 0, 0.869], ["Zn", "4c", 0.1299, 0.5229, 0.3917], ["Te", "2a", 0, 0.2897, 0], ["Se", "2b", 0, 0.7364, 0.5], ["Se", "4c", 0.2499, 0.2645, 0.7224]], "relaxed_in": "r²SCAN+rVV10", "starting_structure": "a calculated one from the Open Quantum Materials Database"}, "ground_state": {"method": "r²SCAN+rVV10", "program": "dft", "energy_above_hull_meV_per_atom": 25, "magnetic_order": "none"}, "notes_on_the_results": {"notes": ["The bands have a gap of 1.17 eV, against a gap of 1.32 eV without spin–orbit coupling.", "Within 0.3 eV of their bottom, the conduction bands have minima at Γ (one valley).", "The undoped values hang on the gap, and the coefficient above all on the assumption that electrons and holes have the same relaxation time. At 600 and 900 K they hold only for a perfect crystal, since a real one's defects can outnumber so few carriers. At 600 K the coefficient can be tens of μV/K off, since the sums count no state over 18 kT from the Fermi level. At 300 K the gap is too wide for the sums to give them.", "A null Seebeck coefficient at one doping is where the Fermi level would lie over 0.5 eV beyond the gap, which wasn't calculated."], "on_the_method": {"known_error": "In our only tests with gaps over 1 eV in r²SCAN, on three oxides and TiCoSb, whose gaps reach 2.2 eV, it fell short of all 14 measured coefficients, typically by a third."}}, "run_times": {"this_property": ["r²SCAN single point, 2 runs (8 atoms): 15 s (200 k-points) and 21 s (48 k-points) on 4 vCPUs.", "r²SCAN single point with band energies, 2 runs (8 atoms, 48 k-points): 29 s (bands at 5 k-points) and 48 s (bands at 106 k-points) on 4 vCPUs (Intel Xeon).", "r²SCAN+SOC single point with band energies, 4 runs (8 atoms, 48 k-points): from 28 s (bands at 40 k-points) to 67 s (bands at 125 k-points) on 16 vCPUs (AMD EPYC), summing to 2.9 min.", "BoltzTraP2, band interpolation and Boltzmann transport (8 atoms, 8 bands, 268 irreducible k-points): 22 s on 4 vCPUs (AMD EPYC).", "BoltzTraP2, band interpolation and search for valleys (8 atoms, 8 bands, 268 irreducible k-points): 20 s on 4 vCPUs (AMD EPYC).", "Together these used 57 vCPU-minutes."]}}